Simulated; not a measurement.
{"series": "adsorption of a growth species, as the crystal changes (reaction: As₂(g) → As₂*; face: (001)-2×4 with mixed dimers; cover: none)", "what_changes": "the crystal", "about": "These values are gathered from the members' own records, and the series may have further members that aren't given here. A pair of members is compared in the methods that have both. The methods disagree on it if two put it in opposite orders, each by more than any stated margin, and it's otherwise too close to tell if one is within that margin. Signs are counted likewise. A percentage is null where the mean size is within the margin. Agreement between methods doesn't show that they're right.", "quantities": [{"quantity": "the adsorption energy, in eV", "methods_and_checks": ["Plane-wave PAW DFT on slabs in the DFT code, with no zero-point terms. A learned potential proposed the structures, r²SCAN+rVV10 converged them, and any other method is a single point on those. This sort of step hasn't been checked against measurements. Where 17 of our saddles' energies from the gas were set against experiments, mostly for small molecules on silicon and metals, r²SCAN+rVV10 was off by 0.38 eV on average (70% of their mean size), and too low in 16. On the same structures the error was 0.30 eV (55%) in rev-vdW-DF2, 0.28 eV (51%) in RPBE. RPBE has no dispersion term, so can put a state that dispersion binds, as it does a large adsorbed molecule, far too high. The methods' agreement is therefore also counted without it."], "members": [{"member": "GaP", "note": "Its own record lists a doubt. It opens a bond of the surface's as it binds.", "r²SCAN+rVV10": -3.85, "HSE06-D3(BJ)": -4.2, "rev-vdW-DF2": -3.27, "RPBE": -2.61, "ωB97M-V": -3.77}, {"member": "InP", "note": "Its own record lists a doubt. It opens a bond of the surface's as it binds.", "r²SCAN+rVV10": -3.01, "HSE06-D3(BJ)": -3.38, "rev-vdW-DF2": -2.54, "RPBE": -1.96}], "agreement": {"margin": 0.03, "all methods but RPBE": {"on_each_member's_sign": {"agree": 2, "disagree": 0}, "on_each_pair's_order": {"agree": 1, "disagree": 0}}, "all methods": {"on_each_member's_sign": {"agree": 2, "disagree": 0}, "on_each_pair's_order": {"agree": 1, "disagree": 0}}, "HSE06-D3(BJ) against r²SCAN+rVV10": {"on_each_member's_sign": {"agree": 2, "disagree": 0}, "on_each_pair's_order": {"agree": 1, "disagree": 0}, "mean_difference": -0.36, "mean_absolute_difference_as_percent_of_the_mean_size": 10.5, "mean_absolute_difference_in_changes_between_members_as_percent_of_their_mean_size": 2.4}, "rev-vdW-DF2 against r²SCAN+rVV10": {"on_each_member's_sign": {"agree": 2, "disagree": 0}, "on_each_pair's_order": {"agree": 1, "disagree": 0}, "mean_difference": 0.525, "mean_absolute_difference_as_percent_of_the_mean_size": 15.3, "mean_absolute_difference_in_changes_between_members_as_percent_of_their_mean_size": 13.1}, "RPBE against r²SCAN+rVV10": {"on_each_member's_sign": {"agree": 2, "disagree": 0}, "on_each_pair's_order": {"agree": 1, "disagree": 0}, "mean_difference": 1.15, "mean_absolute_difference_as_percent_of_the_mean_size": 33.4, "mean_absolute_difference_in_changes_between_members_as_percent_of_their_mean_size": 22.6}}}]}